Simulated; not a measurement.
{"formula": "LaVO4", "space_group": "P2_1/c", "property": "point defect", "of": {"defect": "Yb on La's site"}, "method": {"name": "r²SCAN supercell at one k-point, searched from several starting structures in PBEsol, corrected for its size, and set against HSE06's band edges", "program": "VASP 6.6.1, with our DFT code for the band edges and the permittivity, and pydefect 0.10.1 for the correction", "known_error": "Levels of a 4f shell weren't checked against measurement, but in r²SCAN Eu's lay 1.1 and 2.9 eV nearer the valence band, in two crystals, than an empirical model of spectra puts them; formation energies were 0.5 eV off for Schottky and Frenkel pairs, nearly all in halides, and a like calculation of neutral oxygen vacancies was 0.8 eV off."}, "notes": ["Charges from +3 to −1 were calculated, in a supercell of 72 atoms whose images lie 9.9 Å apart. There, at one mean-value k-point, away from Γ, VASP relaxed 18 defect structures with PBEsol, and then, with r²SCAN, the best at each charge that the defect held. A relaxation stops, often at its first step in the second functional, once it is predicted to gain under 4 meV more in the first or 8 meV in the second, and that gain is counted. One that runs out of steps may have up to 50 meV left. The size correction (after Kumagai and Oba) uses a static permittivity of 13.4 to 18.7 by axis.", "Only the nearest neighbours are listed, so longer bonds may be left out.", "The remaining notes are on the crystal's structure and ground state.", "A real form can lie above another if it is made at high pressure or temperature. DFT can also misrank two forms, as r²SCAN puts rutile above anatase, and hcp Co above bcc.", "In our tests on thirteen oxides of pentavalent V, the gap in r²SCAN was from 13% narrower than the measured one to 30% wider, and more often wider."], "caution": "Some of these results are doubtful; see the notes after them.", "structure": {"cell": {"a": 6.724, "b": 7.29, "c": 8.4, "beta": 125.73}, "sites": [["La", "4e", 0.1756, 0.1564, 0.2781], ["V", "4e", 0.3138, 0.6649, 0.1988], ["O", "4e", 0.1116, 0.6562, 0.6141], ["O", "4e", 0.1814, 0.0016, 0.7541], ["O", "4e", 0.3424, 0.6054, 0.0181], ["O", "4e", 0.391, 0.2202, 0.1183]], "relaxed_in": "r²SCAN", "starting_structure": "a measured one from the Crystallography Open Database"}, "values": {"stable_charges": null, "transition_levels": null, "formation_energy_with_fermi_level_at_valence_band_top_eV": null, "formation_energy_with_fermi_level_in_mid_gap_eV": null}, "ground_state": {"method": "r²SCAN", "program": "our DFT code", "energy_above_hull_meV_per_atom": 10, "magnetic_order": "none"}, "notes_on_the_results": {"notes": ["The band edges are HSE06's, by our DFT code, 5.2 eV apart. Aligned by the mean electrostatic potential, HSE06's valence-band top lies 0.67 eV below r²SCAN's, and its conduction-band bottom 0.58 eV above r²SCAN's, whose gap is 3.90 eV with the supercell's settings. Unless it is said below, a deep level stays put while those edges move, so its depth changes by that edge's shift.", "The defect's levels aren't settled, since at a charge of +3, +1 and 0 a run didn't finish or didn't settle.", "The study goes on without counting those runs of the defect, so none of the numbers below is settled. That leaves no calculated state at a charge of +1 and 0, though one there may be stable. It may lie far lower, so any formation energy below may be far too high, and any charge beyond those that were calculated is a guess. As the Fermi level rises through the gap, the defect's charge goes from +2 to −1. (+2/−1) isn't settled: at a charge of +1, a state that holds its electron may be missing. The charge of +2 may not be stable at all, since the state at a charge of 0 may lie lower. The charge of −1 may not be stable at all, since the state at a charge of +1 may lie lower.", "At a charge of −1, it has 8 O at 2.39 to 2.72 Å, where La had 9 O at 2.50 to 2.91 Å (of which 1 O is now 3.29 Å away). At a charge of +2, with one unpaired electron and 92% of the atoms' spin on one Yb, it has 8 O at 2.25 to 3.11 Å, where La had 9 O at 2.50 to 2.91 Å (of which 1 O is now 3.54 Å away), and lies 0.5 Å off the site, and 4 O atoms have moved 0.6 to 0.7 Å off their sites, and two O have formed a bond of 1.49 Å.", "Formation energy, not settled: 1.40 eV with the Fermi level in mid-gap (−1.40 eV at the valence-band top and −1.17 eV at the conduction-band bottom), under the conditions of growth that favour the defect most, with chemical potentials, counted from the elements at 0 K, of −7.02 eV for Yb and −8.46 eV for La, in equilibrium with solid YbVO₄ from the Materials Project. Where the energy is below zero, the defect would form until it had moved the Fermi level.", "At a charge of +3, +1, 0 and −1 at least one starting structure didn't settle, or rearranged the whole cell, and is left out. Where Yb has a partly filled d or f shell, its levels are less sure, since r²SCAN misplaces such a shell. Spin–orbit coupling is left out, though it is strong in the f shell of Yb. Not every starting structure settled in the search for a distortion that traps a hole at a charge of −1, so a lower state at a charge of 0 may have been missed.", "These further numbers aren't settled. By r²SCAN's own states, at +3, +2 and −1, (+2/−1) lies 1.79 eV above the valence-band top. With a calculated band mass of 2.6 free-electron masses, a hydrogen-like model would bind the hole at a charge of 0 by roughly 0.15 eV.", "The remaining notes are on the crystal's structure and ground state.", "The crystal lies 10 meV per atom above another structure of this formula, one from the Materials Project in space group I4_1/amd."]}, "run_times": {"this_property": ["Our DFT code, r²SCAN single point (24 atoms, 36 k-points): 26 s on 4 vCPUs (Intel Xeon).", "Our DFT code, HSE06 single point with band energies (24 atoms, 20 k-points, bands at 3 k-points): 2.5 min on 16 vCPUs (AMD EPYC).", "Our DFT code, r²SCAN single point with band energies (24 atoms, 60 k-points, bands at 4 k-points): 11 s on 16 vCPUs (AMD EPYC).", "Our DFT code, r²SCAN DFPT Γ-point phonons, permittivity and Born charges with their ground state (24 atoms, 36 k-points, further k-points of its own for the field's response): 1.7 min on 16 vCPUs (AMD EPYC).", "pydefect, finite-size charge corrections, 19 runs: 2 to 4 s each on 4 vCPUs, summing to 44 s.", "Its runs, timed or not, include those on the perfect crystal, and any on an element, but not those behind its hull of competing phases."]}}